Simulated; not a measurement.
{"formula": "ZrNiAuAl", "space_group": "P6_3mc", "property": "plasma frequency and Fermi velocity", "method": {"name": "r²SCAN", "program": "The DFT code and BoltzTraP2 26.3.1", "known_error": "In our tests on 28 metals, its plasma frequencies missed the measured ones by 13% in the median and were mostly too high, most of all in the magnets Fe and FeSn, at 1.7 and 2.6 times the measured."}, "notes": ["BoltzTraP2 interpolated the bands from 150 irreducible k-points. The sums over the Fermi surface are at 300 K, without spin–orbit coupling. The plasma frequency is Drude's, unscreened. All electrons are taken to have one mean free path λ, which isn't calculated. Correlations that make electrons heavier are left out.", "These are the figures of the magnetic order that is given, and can change much with that order."], "caution": "The crystal's structure or ground state is in some doubt; see the notes after the results.", "structure": {"cell": {"a": 4.255, "c": 8.377}, "sites": [["Zr", "2b", "1/3", "2/3", 0], ["Ni", "2b", "1/3", "2/3", 0.3355], ["Au", "2b", "1/3", "2/3", 0.6654], ["Al", "2a", 0, 0, 0.2754]], "relaxed_in": "r²SCAN", "starting_structure": "a calculated one from the Open Quantum Materials Database"}, "values": {"plasma_frequency_eV": 3.03, "rms_fermi_velocity_1e5_m_per_s": 3.51, "resistivity_times_mean_free_path_1e-16_ohm_m2": 21.7, "lowest_plasma_frequency_eV": 2.28, "highest_plasma_frequency_eV": 3.34, "resistivity_times_mean_free_path_along_best_axis_1e-16_ohm_m2": 19.0, "resistivity_times_mean_free_path_along_worst_axis_1e-16_ohm_m2": 30.5, "spin_polarisation_of_current_percent": 26}, "ground_state": {"method": "r²SCAN", "program": "dft", "energy_above_hull_meV_per_atom": 35, "magnetic_order": "ferromagnetic", "kind_of_order_is_decided_in_this_method": false}, "notes_on_the_results": {"notes": ["The plasma frequency is 3.34 eV in the ab plane and 2.28 along c, with a root mean square of 3.03.", "The resistivity times λ is 19.0 × 10⁻¹⁶ Ω m² in the ab plane and 30.5 along c, with a harmonic mean of 21.7.", "The mean plasma frequency is 2.40 eV for the majority spin and 1.84 eV for the minority spin, which add in squares. In these sums the two spins have 0.35 and 0.12 states per eV and atom, with root-mean-square velocities of 3.24 and 4.20 × 10⁵ m/s. With one relaxation time, the current's spin polarisation is 26%, in favour of the majority spin.", "The remaining notes are on the crystal's structure and ground state.", "The magnetic order is undecided, since the lowest states are too close to rank with confidence. DFT often gives a metal weak moments that the real one lacks, so this one's may not be real."]}, "run_times": {"this_property": ["r²SCAN single point with band energies, 3 runs (8 atoms, 864 k-points, spin-polarised): from 12 s (bands at 64 k-points) to 77 s (bands at 320 k-points) on 16 vCPUs, summing to 2.0 min.", "BoltzTraP2, band interpolation and Boltzmann transport, 2 runs (8 atoms, 12 bands): 5 s (64 irreducible k-points) and 6 s (150 irreducible k-points) on 4 vCPUs (Intel Xeon).", "Together these used 33 vCPU-minutes."]}}